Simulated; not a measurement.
{"series": "Permittivity and gap: Ruddlesden–Popper Srₙ₊₁TiₙO₃ₙ₊₁, as a (001) film clamped to the lattice of LaNiO₃", "what_changes": "n", "about": "These values are gathered from the members' own records, and the series may have further members that aren't given here. A pair of members is compared in the methods that have both. The methods disagree on it if two put it in opposite orders, each by more than any stated margin, and it's otherwise too close to tell if one is within that margin. Signs are counted likewise. A percentage is null where the mean size is within the margin. Agreement between methods doesn't show that they're right.", "quantities": [{"quantity": "1000 over the static permittivity normal to the film", "methods_and_checks": [{"for": ["1", "2", "3", "4"], "about": "DFT in VASP at 0 K, in small ordered cells, from structures that the learned potential PET-MAD proposed. Each functional has its own relaxations. A ferroelectric cell's permittivity is that of one frozen domain. So a dopant or strain that makes it more polar can lower it here, and yet raise it at room temperature, by bringing the Curie point nearer. No such permittivity has a check against measurements. Of the checks against measurements that bear on such cells, r²SCAN+rVV10 passed 2 and missed 3, as the members' records say."}, {"for": ["∞, the perovskite"], "about": "DFT in VASP at 0 K, in small ordered cells, from structures that the learned potential PET-MAD proposed. Each functional has its own relaxations. A ferroelectric cell's permittivity is that of one frozen domain. So a dopant or strain that makes it more polar can lower it here, and yet raise it at room temperature, by bringing the Curie point nearer. No such permittivity has a check against measurements. Of the checks against measurements that bear on such cells, r²SCAN+rVV10 passed 2 and missed 3, as the members' records say. Undoped SrTiO₃ is slightly ferroelectric here in r²SCAN+rVV10 and PBEsol, but not in the LDA, so a change that undoes this can raise its permittivity. The real crystal isn't polar even when cold, because of its ions' quantum motion, which is left out here."}], "members": [{"member": "1", "r²SCAN+rVV10": 46.6, "PBEsol": 43.2, "LDA": 46.4}, {"member": "2", "r²SCAN+rVV10": 28.5, "PBEsol": 27.0, "LDA": 30.5}, {"member": "3", "note": "Its own record lists a doubt.", "r²SCAN+rVV10": 18.7, "PBEsol": 17.3, "LDA": 20.8}, {"member": "4", "r²SCAN+rVV10": 12.8, "PBEsol": 11.4, "LDA": 15.0}, {"member": "∞, the perovskite", "note": "By formal charges, its ions' shifts give a polarisation in µC/cm² of 17.2 in r²SCAN+rVV10, 18.5 in PBEsol and 14.1 in the LDA. Its own record lists a doubt.", "r²SCAN+rVV10": 20.7, "PBEsol": 22.7, "LDA": 15.5}], "agreement": {"margin": 0.5, "all methods": {"on_each_member's_sign": {"agree": 5, "disagree": 0}, "on_each_pair's_order": {"agree": 8, "disagree": 1, "too_close_to_tell": 1}}, "PBEsol against r²SCAN+rVV10": {"on_each_member's_sign": {"agree": 5, "disagree": 0}, "on_each_pair's_order": {"agree": 10, "disagree": 0}, "mean_difference": -1.14, "mean_absolute_difference_as_percent_of_the_mean_size": 7.6, "mean_absolute_difference_in_changes_between_members_as_percent_of_their_mean_size": 14.1}, "LDA against r²SCAN+rVV10": {"on_each_member's_sign": {"agree": 5, "disagree": 0}, "on_each_pair's_order": {"agree": 8, "disagree": 1, "too_close_to_tell": 1}, "mean_difference": 0.18, "mean_absolute_difference_as_percent_of_the_mean_size": 9.2, "mean_absolute_difference_in_changes_between_members_as_percent_of_their_mean_size": 22.1}}}, {"quantity": "1000 over the mean static permittivity", "methods_and_checks": [{"for": ["1", "2", "3", "4"], "about": "DFT in VASP at 0 K, in small ordered cells, from structures that the learned potential PET-MAD proposed. Each functional has its own relaxations. A ferroelectric cell's permittivity is that of one frozen domain. So a dopant or strain that makes it more polar can lower it here, and yet raise it at room temperature, by bringing the Curie point nearer. No such permittivity has a check against measurements. Of the checks against measurements that bear on such cells, r²SCAN+rVV10 passed 2 and missed 3, as the members' records say."}, {"for": ["∞, the perovskite"], "about": "DFT in VASP at 0 K, in small ordered cells, from structures that the learned potential PET-MAD proposed. Each functional has its own relaxations. A ferroelectric cell's permittivity is that of one frozen domain. So a dopant or strain that makes it more polar can lower it here, and yet raise it at room temperature, by bringing the Curie point nearer. No such permittivity has a check against measurements. Of the checks against measurements that bear on such cells, r²SCAN+rVV10 passed 2 and missed 3, as the members' records say. Undoped SrTiO₃ is slightly ferroelectric here in r²SCAN+rVV10 and PBEsol, but not in the LDA, so a change that undoes this can raise its permittivity. The real crystal isn't polar even when cold, because of its ions' quantum motion, which is left out here."}], "members": [{"member": "1", "r²SCAN+rVV10": 27.8, "PBEsol": 25.1, "LDA": 28.2}, {"member": "2", "r²SCAN+rVV10": 19.2, "PBEsol": 16.7, "LDA": 19.7}, {"member": "3", "note": "Its own record lists a doubt.", "r²SCAN+rVV10": 14.8, "PBEsol": 13.1, "LDA": 16.3}, {"member": "4", "r²SCAN+rVV10": 12.3, "PBEsol": 10.8, "LDA": 14.1}, {"member": "∞, the perovskite", "note": "By formal charges, its ions' shifts give a polarisation in µC/cm² of 17.2 in r²SCAN+rVV10, 18.5 in PBEsol and 14.1 in the LDA. Its own record lists a doubt.", "r²SCAN+rVV10": 13.1, "PBEsol": 12.5, "LDA": 13.2}], "agreement": {"margin": 0.4, "all methods": {"on_each_member's_sign": {"agree": 5, "disagree": 0}, "on_each_pair's_order": {"agree": 9, "disagree": 1}}, "PBEsol against r²SCAN+rVV10": {"on_each_member's_sign": {"agree": 5, "disagree": 0}, "on_each_pair's_order": {"agree": 10, "disagree": 0}, "mean_difference": -1.8, "mean_absolute_difference_as_percent_of_the_mean_size": 10.3, "mean_absolute_difference_in_changes_between_members_as_percent_of_their_mean_size": 14.0}, "LDA against r²SCAN+rVV10": {"on_each_member's_sign": {"agree": 5, "disagree": 0}, "on_each_pair's_order": {"agree": 9, "disagree": 1}, "mean_difference": 0.86, "mean_absolute_difference_as_percent_of_the_mean_size": 4.9, "mean_absolute_difference_in_changes_between_members_as_percent_of_their_mean_size": 12.1}}}, {"quantity": "the permittivity between fields of ±1 MV/cm normal to the film", "methods_and_checks": ["DFT in VASP at 0 K, in small ordered cells, from structures that the learned potential PET-MAD proposed. Each functional has its own relaxations. Of the checks against measurements that bear on such cells, r²SCAN+rVV10 passed none and missed 1, as the members' records say."], "members": [{"member": "1", "r²SCAN+rVV10": 21.6, "PBEsol": 23.2, "LDA": 21.5}, {"member": "2", "r²SCAN+rVV10": 35.2, "PBEsol": 37.3, "LDA": 32.8}, {"member": "3", "note": "Its own record lists a doubt.", "r²SCAN+rVV10": 53.1, "PBEsol": 57.2, "LDA": 47.8}, {"member": "4", "r²SCAN+rVV10": 75.9, "PBEsol": 83.8, "LDA": 65.1}, {"member": "∞, the perovskite", "note": "The field switches it in the LDA. Its own record lists a doubt.", "r²SCAN+rVV10": 51.0, "PBEsol": 45.1, "LDA": 295.0}], "agreement": {"margin": 2.0, "all methods": {"on_each_member's_sign": {"agree": 5, "disagree": 0}, "on_each_pair's_order": {"agree": 8, "disagree": 2}}, "PBEsol against r²SCAN+rVV10": {"on_each_member's_sign": {"agree": 5, "disagree": 0}, "on_each_pair's_order": {"agree": 10, "disagree": 0}, "mean_difference": 1.96, "mean_absolute_difference_as_percent_of_the_mean_size": 9.1, "mean_absolute_difference_in_changes_between_members_as_percent_of_their_mean_size": 23.8}, "LDA against r²SCAN+rVV10": {"on_each_member's_sign": {"agree": 5, "disagree": 0}, "on_each_pair's_order": {"agree": 8, "disagree": 2}, "mean_difference": 45.1, "mean_absolute_difference_as_percent_of_the_mean_size": 110.9, "mean_absolute_difference_in_changes_between_members_as_percent_of_their_mean_size": 407.0}}}, {"quantity": "the gap, in eV", "methods_and_checks": ["DFT in VASP at 0 K, in small ordered cells, from structures that the learned potential PET-MAD proposed. Each functional has its own relaxations, but for the hybrids and any G₀W₀, which are on the r²SCAN+rVV10 structures. Of the checks against measurements that bear on such cells, HSE06 passed 1 and missed none, as the members' records say."], "members": [{"member": "1", "r²SCAN+rVV10": 2.55, "PBEsol": 2.12, "LDA": 2.12, "HSE06": 3.67, "dielectric-dependent hybrid": 3.93}, {"member": "2", "r²SCAN+rVV10": 2.56, "PBEsol": 2.2, "LDA": 2.23, "HSE06": 3.68, "dielectric-dependent hybrid": 3.81}, {"member": "3", "note": "Its own record lists a doubt.", "r²SCAN+rVV10": 2.51, "PBEsol": 2.14, "LDA": 2.18, "HSE06": 3.63, "dielectric-dependent hybrid": 3.69}, {"member": "4", "r²SCAN+rVV10": 2.45, "PBEsol": 2.1, "LDA": 2.14, "HSE06": 3.6, "dielectric-dependent hybrid": 3.61}, {"member": "∞, the perovskite", "note": "Its own record lists a doubt.", "r²SCAN+rVV10": 2.6, "PBEsol": 2.23, "LDA": 2.27, "HSE06": 3.74, "dielectric-dependent hybrid": 3.71}], "agreement": {"margin": 0.02, "all methods": {"on_each_member's_sign": {"agree": 5, "disagree": 0}, "on_each_pair's_order": {"agree": 4, "disagree": 4, "too_close_to_tell": 2}}, "PBEsol against r²SCAN+rVV10": {"on_each_member's_sign": {"agree": 5, "disagree": 0}, "on_each_pair's_order": {"agree": 7, "disagree": 0, "too_close_to_tell": 3}, "mean_difference": -0.376, "mean_absolute_difference_as_percent_of_the_mean_size": 14.8, "mean_absolute_difference_in_changes_between_members_as_percent_of_their_mean_size": 48.6}, "LDA against r²SCAN+rVV10": {"on_each_member's_sign": {"agree": 5, "disagree": 0}, "on_each_pair's_order": {"agree": 7, "disagree": 1, "too_close_to_tell": 2}, "mean_difference": -0.346, "mean_absolute_difference_as_percent_of_the_mean_size": 13.7, "mean_absolute_difference_in_changes_between_members_as_percent_of_their_mean_size": 68.6}, "HSE06 against r²SCAN+rVV10": {"on_each_member's_sign": {"agree": 5, "disagree": 0}, "on_each_pair's_order": {"agree": 9, "disagree": 0, "too_close_to_tell": 1}, "mean_difference": 1.13, "mean_absolute_difference_as_percent_of_the_mean_size": 44.6, "mean_absolute_difference_in_changes_between_members_as_percent_of_their_mean_size": 22.9}, "dielectric-dependent hybrid against r²SCAN+rVV10": {"on_each_member's_sign": {"agree": 5, "disagree": 0}, "on_each_pair's_order": {"agree": 6, "disagree": 2, "too_close_to_tell": 2}, "mean_difference": 1.22, "mean_absolute_difference_as_percent_of_the_mean_size": 48.0, "mean_absolute_difference_in_changes_between_members_as_percent_of_their_mean_size": 180.0}}}]}